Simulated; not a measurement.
{"formula": "ScNiRhSi2", "space_group": "I-4m2", "property": "electric field gradients and quadrupole couplings", "method": {"name": "r²SCAN", "program": "our DFT code", "known_error": "In our tests on 74 crystals, 83 quadrupole couplings of various elements lay typically 10% from the measured ones, and within 25% four times in five, though small ones can be far off."}, "notes": ["The gradients are for atoms at rest. Vzz is the tensor's principal value of largest size. A coupling is the size of eQVzz/h, for the isotope's tabulated quadrupole moment Q (Stone, IAEA, INDC(NDS)-0833, 2021).", "The gradient at Ni is less sure than the known error says. In our repeats of gradients over 0.3 × 10²¹ V/m² that passed our other checks, our DFT code's and VASP's sizes differed by over a quarter at 17 of 48 sites of Ni and 12 of 44 of Ir, against 4% of all others."], "caution": "Some of these results are doubtful; see the notes after them.", "structure": {"cell": {"a": 3.839, "c": 9.861}, "sites": [["Sc", "2a", 0, 0, 0], ["Ni", "2c", 0, 0.5, 0.25], ["Rh", "2d", 0, 0.5, 0.75], ["Si", "4e", 0, 0, 0.3829]], "relaxed_in": "r²SCAN", "starting_structure": "a calculated one from the Open Quantum Materials Database"}, "values": {"sites": {"Sc": {"Vzz_1e21_V_per_m2": 0.22, "asymmetry": 0.0, "Vzz_axis": "along c", "isotope": "45Sc", "quadrupole_coupling_size_MHz": 1.17, "highest_NQR_line_MHz": 0.251}, "Ni": {"Vzz_1e21_V_per_m2": 0.57, "asymmetry": 0.0, "isotope": "61Ni", "quadrupole_coupling_size_MHz": 2.21, "highest_NQR_line_MHz": 1.11}, "Rh": {"Vzz_1e21_V_per_m2": -0.4, "asymmetry": 0.0}, "Si": {"Vzz_1e21_V_per_m2": -0.68, "asymmetry": 0.7}}}, "ground_state": {"method": "r²SCAN", "program": "our DFT code", "energy_above_hull_meV_per_atom": 29, "magnetic_order": "none"}, "notes_on_the_results": {"notes": ["At Ni, Rh and Si, a coarser mesh of k-points may change the gradient by up to a quarter, or by 0.04 × 10²¹ V/m² where it is small."]}, "run_times": {"this_property": ["Our DFT code, r²SCAN single point with electric field gradients, 2 runs (5 atoms): 25 s (3,087 k-points) and 42 s (5,400 k-points) on 4 vCPUs (AMD EPYC)."]}}